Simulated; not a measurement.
{"formula": "Yb(OH)2Cl", "space_group": "Pnma", "property": "magnetic ordering temperature, exchange couplings and magnons", "method": {"name": "r²SCAN+rVV10 fit to collinear orders' energies, with a classical Monte Carlo", "program": "The DFT code and UppASD 6.0.2", "known_error": "Our tests had too few crystals with such spins to give its error."}, "notes": ["These values belong to the calculated collinear order, which may well not be the real one, and another order would have others.", "The couplings are from the energies of collinear orders, with the relaxed crystal held. 15 runs were made, in cells of up to 48 atoms. The k-meshes have 32 to 64 points.", "The Curie–Weiss temperature is much rougher than an ordering temperature, and can have the wrong sign where couplings compete.", "With the same couplings, quantum spins S would have mean-field and Curie–Weiss temperatures (S + 1)/S times as large as these classical ones.", "The remaining notes are on the crystal's structure and ground state.", "r²SCAN binds trivalent Yb too weakly, by about 0.6 eV for each Yb atom beyond its usual error, and divalent YbCl₂ by 0.4, in our tests against measurement. It also puts Yb's filled 4f levels too high, which narrows the gap of a compound of divalent Yb or closes it.", "Beside the open 4f shell of trivalent Ce, Eu or Yb, the gap in r²SCAN+rVV10 usually opens at the 4f levels, and was 4 to 8 times too narrow in our tests on five oxides.", "r²SCAN+rVV10 can choose the wrong magnetic order, or give one to a crystal that really has none."], "caution": "Some of these results are doubtful; see the notes after them.", "structure": {"cell": {"a": 12.559, "b": 3.53, "c": 6.111}, "sites": [["Yb", "4c", 0.0546, 0.25, 0.2485], ["O", "4c", 0.0453, 0.25, 0.6322], ["O", "4c", 0.4185, 0.25, 0.4986], ["H", "4c", 0.1165, 0.25, 0.6937], ["H", "4c", 0.3453, 0.25, 0.4484], ["Cl", "4c", 0.2869, 0.25, 0.8946]], "relaxed_in": "r²SCAN+rVV10", "starting_structure": "a measured one from the Crystallography Open Database"}, "values": {"neel_temperature_K": null}, "ground_state": {"method": "r²SCAN+rVV10", "program": "dft", "energy_above_hull_meV_per_atom": 0, "magnetic_order": "antiferromagnetic", "kind_of_order_is_decided_in_this_method": false}, "notes_on_the_results": {"notes": ["Because of the f moments of Yb, none of the figures below is given as a value.", "They are fitted to E = −Σ J e·e over pairs of unit vectors, so a positive J favours parallel spins. There are 7 couplings, out to 7.1 Å, which take in those of longer bonds. Of the couplings, 3 are too small to tell from none, and taken as none. The fit has no separate term for 3 bonds within that reach, the shortest at 6.26 Å, so their couplings are either missing or taken in by others. The model lacks a coupling between spins two steps apart along a row of neighbours, at 7.1 Å, which no order in a merely doubled cell can show. The fit misses the energies by 0.01 meV per spin, where those energies span 1.6 meV per spin. The spins are Yb 1.0 μB, by the orders' net moments. Spin–orbit coupling is left out, and the functional describes the f moments of Yb badly, so what follows may be far from the truth.", "The chief couplings in meV, each with the first atom's number of such neighbours and how their spins lie: Yb–Yb +0.44 (2 at 3.53 Å, parallel), −0.54 (2 at 3.77 Å, opposed), −0.10 (2 at 3.80 Å, opposed), +0.01 (4 at 7.06 Å, parallel).", "All of one atom's couplings add up to: Yb +2.21 meV. In such a sum each counts as positive where it favours this order. In the model, parallel spins lie 1.3 meV per spin above this order, with the structure held.", "In the model this order is stable against every small turn, so no spiral, canting or other order lies lower. But the coupling that the model lacks, two steps along a row, can turn such an order into a spiral, and usually lowers the ordering temperature. So a spiral isn't ruled out for the crystal.", "In a classical Monte Carlo (UppASD) it orders at 3.4 K, against 8.5 K in mean field. In one direction its order has next to no stiffness, since its layers or chains are hardly coupled or since couplings cancel, and a lone layer or chain of such spins never quite orders. So the Monte Carlo's figure is only an estimate: the temperature at which the order spreads across the finite sample that was simulated, or across one of its layers. Whether and where the real crystal orders would depend on its anisotropy and on quantum fluctuations, which are left out. The Curie–Weiss temperature is −1.3 K for these classical spins.", "Magnons, by UppASD's linear spin-wave theory without anisotropy: their band is 6.3 meV wide, and long waves travel at 1.4 km/s in the fastest direction. The long waves' speed in the slowest direction couldn't be settled.", "The remaining notes are on the crystal's structure and ground state.", "The magnetic order is undecided, since the lowest states are too close to rank with confidence.", "The gap depends on the order: in r²SCAN+rVV10 and on the same k-points, another state, with a net moment of 0.5 μB per formula unit, has a gap that is 0.07 eV narrower."]}, "run_times": {"this_property": ["r²SCAN+rVV10 single point, 15 runs (spin-polarised): from 14 s (24 atoms, 64 k-points) to 31 s (48 atoms, 32 k-points) on 16 vCPUs (AMD EPYC), summing to 5.5 min.", "UppASD, classical Heisenberg Monte Carlo temperature scan with the model's ground state and spin waves (4 spins and 20 couplings per cell, supercells of some thousands of spins): 29 s on 16 vCPUs (AMD EPYC).", "Together these used 96 vCPU-minutes."]}}